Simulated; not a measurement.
{"formula": "Cu2MoSe4", "space_group": "P-42m", "property": "point defect", "of": {"defect": "N on Se's site"}, "method": {"name": "HSE06 supercell at one k-point, with the atoms held where r²SCAN+rVV10 left them after a search in PBEsol, and corrected for its size", "program": "VASP 6.6.1, with our DFT code for the band gap and the permittivities, and pydefect 0.10.1 for the correction"}, "notes": ["Charges from +1 to −1 were calculated, in a supercell of 56 atoms whose images lie 11.0 Å apart. There, at one mean-value k-point, away from Γ, VASP relaxed nine defect structures with PBEsol, and then, with r²SCAN+rVV10, the best at each charge that the defect held. A relaxation stops, often at its first step in the second functional, once it is predicted to gain under 4 meV more in the first or 8 meV in the second, and that gain is counted. One that runs out of steps may have up to 50 meV left. The size correction (after Kumagai and Oba) uses a static permittivity of 6.4 to 8.6 by axis.", "Only the nearest neighbours are listed, so longer bonds may be left out.", "The remaining notes are on the crystal's structure and ground state.", "r²SCAN+rVV10 puts Cu's and Ag's filled d levels too high, so such a compound's gap is typically 0.6 to 1.1 eV too narrow, and can close."], "caution": "Some of these results are doubtful; see the notes after them.", "structure": {"cell": {"a": 5.497, "c": 5.48}, "sites": [["Cu", "2e", 0.5, 0, 0], ["Mo", "1a", 0, 0, 0], ["Se", "4n", 0.2441, 0.2441, 0.2566]], "relaxed_in": "r²SCAN+rVV10", "starting_structure": "a calculated one from the Alexandria database"}, "values": {"host_band_gap_eV": 1.35, "stable_charges": [0, -1], "transition_levels": [{"charges": "0/-1", "above_valence_band_eV": 0.45, "below_conduction_band_eV": 0.9}]}, "ground_state": {"method": "r²SCAN+rVV10", "program": "our DFT code", "energy_above_hull_meV_per_atom": 45, "magnetic_order": "none"}, "notes_on_the_results": {"notes": ["VASP then ran HSE06 on three of the defect's structures and on the perfect cell, with the atoms held. Those are the states that were stable in r²SCAN or might become so, and the hybrid hasn't tested any other charge. The valence-band top is the perfect cell's highest level, moved by r²SCAN's step from its k-point to the true top, and the gap of 1.4 eV is HSE06's by our DFT code.", "As the Fermi level rises through the gap, the defect's charge goes from 0 to −1. (0/−1) lies 0.45 eV above the valence-band top and 0.90 eV below the conduction-band bottom. No positive state was found to be stable in the gap (though the crossing (+1/0) lies only 0.09 eV inside the valence band).", "Counting from the valence-band top, the study from r²SCAN+rVV10's energies, in the same gap, has (0/−1) at 0.61 eV.", "At a charge of −1, it has 1 Mo at 1.75 Å and 2 Cu at 2.01 Å, where Se had 1 Mo at 2.36 Å and 2 Cu at 2.40 Å, and lies 0.8 Å off the site. At a charge of 0, with one unpaired electron and 42% of the atoms' spin on two Se and one Cu, it has 1 Mo at 1.76 Å and 2 Cu at 1.99 Å, where Se had 1 Mo at 2.36 Å and 2 Cu at 2.40 Å, and lies 0.8 Å off the site.", "At a charge of 0, HSE06 leaves a force of 1.4 eV/Å, net of any in the perfect cell, on an atom, so that state might gain up to some tenths of an eV by relaxing.", "At a charge of +1 at least one starting structure didn't settle, or rearranged the whole cell, and is left out.", "The remaining notes are on the crystal's structure and ground state.", "Another structure of this formula, one built by analogy with a form of Cu₂WSe₄, in space group I-42m, lies 8 meV per atom below the crystal."], "on_the_method": {"known_error": "Only two deep acceptors' levels were checked, which were 0.06 and 0.13 eV deeper than measured."}}, "run_times": {"this_property": ["Our DFT code, r²SCAN single point, 2 runs (7 atoms): 7 s (54 k-points) and 14 s (250 k-points) on 4 vCPUs (AMD EPYC).", "Our DFT code, r²SCAN single point with band energies, 4 runs (7 atoms): from 11 s (108 k-points, bands at 4 k-points) to 22 s (128 k-points, bands at 99 k-points) on 4 vCPUs, summing to 61 s.", "Our DFT code, HSE06 single point with band energies (7 atoms, 5×5×5 k-mesh, bands at 6 k-points): 60 s on 16 vCPUs (AMD EPYC).", "Our DFT code, r²SCAN DFPT Γ-point phonons, permittivity and Born charges with their ground state (7 atoms, 128 k-points, further k-points of its own for the field's response): 34 s on 16 vCPUs (AMD EPYC).", "pydefect, finite-size charge corrections, 15 runs: 2 to 4 s each on 4 vCPUs, summing to 32 s.", "Its runs, timed or not, include those on the perfect crystal, and the semilocal search for the defect's structures."]}}